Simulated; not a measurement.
{"formula": "Pd2TeSe6", "space_group": "P-31m", "property": "relaxed structure and formation energy", "method": {"name": "r²SCAN+rVV10", "program": "dft", "known_error": "On layered crystals in our tests, it missed measured formation enthalpies by 0.08 eV per atom and volumes by 1.9% on average. Its competing phases and elements may have used any of our builds. Put on one zero, their energies agreed within 0.13 meV per atom in nine of ten, but about one magnetic run in fifty ended in another state."}, "notes": ["A learned potential took the relaxation's first steps, and DFT finished it. No distortion of lower symmetry was looked for, except any that an order of spins or orbitals brings, so the crystal may be unstable against one.", "The values with spin–orbit coupling rest on a further run, with no atom moved. All the others leave it out.", "The hull is built from a list of measured and predicted phases of these elements, in the same method. Most of those were relaxed by a learned potential and then loosely by DFT, which in a few left the potential's cell as it was.", "In our tests the cohesive energies of 22 transition metals missed by 0.4 eV per atom on average, and a compound carries its elements' errors in proportion.", "The states at the Fermi level are averaged over about 0.1 eV.", "The formation energy is relative to fcc Pd (ferromagnetic in r²SCAN+rVV10, unlike the real metal; the moments lower that metal by about 10 meV per Pd atom), trigonal Te and trigonal Se.", "Our list of phases has no other structure of this formula, so none was compared."], "values": {"formation_energy_eV_per_atom": -0.187, "energy_above_hull_meV_per_atom": 34, "cohesive_energy_eV_per_atom": 3.25, "band_gap_eV": 0.0, "states_at_fermi_level_per_eV_per_atom": 0.41, "unenhanced_sommerfeld_coefficient_mJ_per_K2_per_mol_of_atoms": 0.96, "density_g_per_cm3": 7.0, "volume_Å3_per_atom": 21.45, "magnetic_order": "none", "formation_energy_with_spin_orbit_eV_per_atom": -0.184, "band_gap_with_spin_orbit_eV": 0.0, "states_at_fermi_level_with_spin_orbit_per_eV_per_atom": 0.41, "dimensions_of_bonding": 2, "is_polar": false, "nearest_neighbours_Å": {"Pd–Se": 2.56, "Te–Se": 2.78}, "neighbours": {"Pd": "6 Se at 2.56 Å [PdSe₆ octahedron, angles 83 to 93°]", "Te": "6 Se at 2.78 Å [TeSe₆ octahedron, angles 84 to 96°]", "Se": "2 Pd at 2.56 Å, 1 Te at 2.78 Å and 1 Se at 2.89 Å"}, "shortest_distances_of_other_pairs_Å": {"Pd–Pd": 3.84}, "lowest_mixture_of_other_formulas": [{"formula": "PdSe2", "space_group": "P-3m1", "share_of_atoms": 0.333, "formation_energy_eV_per_atom": -0.323, "structure_is_by_analogy": true}, {"formula": "PdTeSe", "space_group": "P3m1", "share_of_atoms": 0.333, "formation_energy_eV_per_atom": -0.34, "structure_is_from": "the Materials Project"}, {"formula": "Se", "share_of_atoms": 0.333}], "energy_above_that_mixture_meV_per_atom": 34}, "structure": {"cell": {"a": 6.654, "c": 5.034}, "sites": [["Pd", "2c", "1/3", "2/3", 0], ["Te", "1a", 0, 0, 0], ["Se", "6k", 0.3593, 0, 0.2817]], "relaxed_in": "r²SCAN+rVV10", "before_relaxation": {"source": "a calculated one from the Alexandria database", "space_group": "P-31m", "cell": {"a": 6.767, "c": 5.039}, "sites": [["Pd", "2c", "1/3", "2/3", 0], ["Te", "1a", 0, 0, 0], ["Se", "6k", 0.361, 0, 0.2805]]}}, "notes_on_the_results": {"notes": ["Through its 6 Se, Pd shares edges with 3 Pd and 3 Te. Through its 6 Se, Te shares edges with 6 Pd.", "The strongest bonds, judged by their lengths, form layers, and the shortest contact between those is Se–Se at 2.89 Å.", "The PdSe₂ in the mixture lies 9 meV per atom below a measured form, which is in space group Pbca (COD 1539273).", "No lower state came from starting with parallel or opposed spins."]}, "run_times": {"relaxation_and_ground_state": ["The learned potential PET-MAD, first guess at the structure, which DFT may not use (9 atoms): 16 s on 4 vCPUs (AMD EPYC).", "r²SCAN+rVV10 single point, 8 runs (9 atoms): from 13 s (162 k-points, light settings) to 27 s (162 k-points, spin-polarised, light settings) on 4 vCPUs (AMD EPYC), summing to 2.4 min.", "r²SCAN+rVV10 single point, 4 runs (18 atoms, spin-polarised, light settings): from 11 s (81 k-points) to 17 s (144 k-points) on 16 vCPUs (AMD EPYC), summing to 55 s.", "r²SCAN+rVV10 relaxation, 2 runs (9 atoms): 10 s (288 k-points, 6 steps) and 13 s (640 k-points, 4 steps) on 16 vCPUs (AMD EPYC).", "r²SCAN+rVV10 single point with band energies (9 atoms, 288 k-points, bands at 157 k-points): 13 s on 16 vCPUs (AMD EPYC).", "r²SCAN+rVV10 single point with density of states (9 atoms, 96 k-points, 768-point k-mesh for the density of states): 7 s on 16 vCPUs (AMD EPYC).", "r²SCAN+rVV10+SOC single point with density of states (9 atoms, 96 k-points, 768-point k-mesh for the density of states): 21 s on 16 vCPUs (AMD EPYC).", "Together these used 42 vCPU-minutes."]}}